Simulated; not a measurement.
{"formula": "TlBiP2S6", "space_group": "P2_1", "property": "phonon spectrum", "method": {"name": "harmonic phonons by finite displacements in r²SCAN", "program": "The DFT code for the forces and phonopy 4.13 for the dynamical matrices, with our own scripts for the force constants, their interpolation and the sums", "known_error": "In our tests of r²SCAN on insulators without moments, the highest optical frequency at Γ, without any longitudinal shift, was typically 1.3% from the measured one (91 crystals) and the entropy at 298 K 1.2% (62), with nine in ten within about 6 and 4%, but one soft polar mode was 30% too low. Those tests had phonopy's usual interpolation, and not this one, which hasn't been tested against measurement. It's least sure for the softest sound waves, which it can make too stiff or too soft, and so for the displacements, above all in layers, chains or molecules."}, "notes": ["The force constants are from frozen waves at 8 distinct wavevectors, on a superlattice that is at least 13 Å across. One further wave was calculated apart, and the interpolation doesn't use it.", "The LO–TO splitting is from Born charges and ε∞ found by perturbation theory with r²SCAN.", "The optical frequencies at Γ are without the shift of the longitudinal modes.", "The sums over the modes are given whether or not the crystal survives to each temperature, and leave out anharmonicity and thermal expansion.", "An instability between the calculated wavevectors could be missed, as could a weak one to a uniform strain.", "The Debye temperature is that of a Debye spectrum with the same mean frequency, and can lie far from the usual one, which rests on the sound waves.", "Wavevectors q are in the reciprocal axes of the conventional cell.", "The vibrations are calculated without spin–orbit coupling, which can shift them with such heavy atoms.", "The remaining notes are on the crystal's structure and ground state.", "Without spin–orbit coupling, the gap in r²SCAN of a compound of Pb, Bi or Po can be far wider than the real one, as it is in PbTe and Bi₂Te₃.", "With spin–orbit coupling a gap in r²SCAN is usually too narrow, so it needn't be nearer the real one than the gap without."], "values": {"has_imaginary_modes": false, "highest_frequency_cm-1": 658, "optical_frequencies_at_gamma_cm-1": [30, 32, 33, 35, 38, 42, 46, 47, 56, 68, 68, 78, 85, 86, 95, 106, 108, 114, 115, 128, 133, 140, 143, 150, 150, 155, 158, 181, 189, 191, 203, 221, 228, 230, 239, 245, 246, 254, 257, 274, 277, 286, 288, 370, 372, 434, 437, 517, 522, 530, 532, 552, 552, 587, 592, 644, 652], "highest_longitudinal_frequency_at_gamma_cm-1": 658, "frequencies_at_zone_boundary_cm-1": {"q = (0, 0, 1/2)": [19, 22, 26, 27, 31, 34, 37, 41, 42, 44, 50, 56, 72, 73, 74, 79, 87, 97, 103, 110, 117, 120, 132, 133, 143, 147, 152, 153, 155, 157, 183, 190, 190, 203, 221, 227, 230, 240, 245, 249, 257, 260, 274, 281, 288, 288, 371, 372, 434, 439, 516, 524, 529, 533, 552, 553, 588, 593, 653, 658], "q = (1/2, 0, 1/2)": [25, 28, 29, 32, 34, 37, 39, 47, 49, 51, 53, 57, 70, 72, 78, 81, 100, 102, 103, 110, 112, 118, 130, 133, 140, 142, 151, 155, 160, 162, 186, 189, 197, 197, 225, 226, 232, 234, 247, 250, 255, 255, 273, 276, 286, 288, 369, 373, 433, 436, 515, 524, 533, 537, 554, 555, 589, 600, 643, 647], "q = (0, 1/2, 1/2)": [25, 25, 29, 29, 32, 32, 39, 39, 47, 47, 54, 54, 76, 76, 80, 80, 88, 88, 110, 110, 118, 118, 132, 132, 142, 142, 151, 151, 159, 159, 184, 184, 195, 195, 225, 225, 231, 231, 248, 248, 254, 254, 280, 280, 290, 290, 370, 370, 434, 434, 523, 523, 537, 537, 553, 553, 589, 589, 651, 651], "q = (0, 1/2, 0)": [26, 26, 29, 29, 33, 33, 40, 40, 47, 47, 54, 54, 74, 74, 79, 79, 92, 92, 109, 109, 116, 116, 133, 133, 138, 138, 150, 150, 161, 161, 184, 184, 195, 195, 226, 226, 230, 230, 248, 248, 254, 254, 282, 282, 289, 289, 370, 370, 435, 435, 523, 523, 538, 538, 554, 554, 589, 589, 650, 650], "q = (1/2, 0, 0)": [26, 27, 30, 33, 36, 36, 42, 45, 49, 51, 53, 54, 70, 75, 81, 83, 101, 103, 106, 107, 108, 120, 129, 133, 138, 142, 152, 156, 158, 164, 187, 190, 197, 197, 227, 228, 234, 234, 246, 250, 254, 256, 273, 278, 285, 286, 369, 373, 434, 435, 515, 524, 535, 536, 552, 557, 589, 604, 639, 647], "q = (1/2, 1/2, 0)": [28, 28, 30, 30, 36, 36, 38, 38, 49, 49, 61, 61, 75, 75, 88, 88, 94, 94, 101, 101, 118, 118, 134, 134, 147, 147, 149, 149, 160, 160, 185, 185, 198, 198, 226, 226, 232, 232, 247, 247, 256, 256, 276, 276, 288, 288, 369, 369, 433, 433, 522, 522, 541, 541, 555, 555, 594, 594, 645, 645], "q = (1/2, 1/2, 1/2)": [29, 29, 31, 31, 32, 32, 37, 37, 51, 51, 61, 61, 75, 75, 88, 88, 94, 94, 99, 99, 116, 116, 132, 132, 146, 146, 152, 152, 159, 159, 186, 186, 197, 197, 226, 226, 231, 231, 246, 246, 256, 256, 275, 275, 289, 289, 369, 369, 433, 433, 522, 522, 541, 541, 555, 555, 593, 593, 646, 646]}, "dispersion_cm-1": {"(ζ, 0, 0)": {"ζ = 0": [0, 0, 0, 30, 32, 33, 35, 38, 42, 46, 47, 59, 68, 78, 85, 86, 95, 96, 106, 108, 115, 123, 132, 133, 140, 143, 150, 151, 155, 158, 181, 189, 192, 203, 228, 229, 230, 239, 245, 246, 254, 257, 274, 279, 287, 288, 371, 372, 434, 437, 517, 522, 532, 535, 552, 553, 587, 604, 645, 652], "ζ = 1/4*": [19, 20, 28, 31, 33, 36, 37, 40, 45, 48, 51, 56, 70, 77, 82, 88, 95, 101, 104, 109, 112, 122, 133, 135, 137, 140, 152, 152, 157, 160, 184, 190, 194, 201, 227, 228, 232, 237, 245, 248, 254, 257, 273, 280, 285, 287, 370, 373, 434, 436, 516, 523, 533, 536, 552, 555, 588, 604, 642, 650], "ζ = 1/2": [26, 27, 30, 33, 36, 36, 42, 45, 49, 51, 53, 54, 70, 75, 81, 83, 101, 103, 106, 107, 108, 120, 129, 133, 138, 142, 152, 156, 158, 164, 187, 190, 197, 197, 227, 228, 234, 234, 246, 250, 254, 256, 273, 278, 285, 286, 369, 373, 434, 435, 515, 524, 535, 536, 552, 557, 589, 604, 639, 647]}, "(0, ζ, 0)": {"ζ = 0": [0, 0, 0, 30, 32, 33, 36, 38, 44, 46, 48, 56, 68, 78, 78, 86, 89, 103, 108, 112, 114, 117, 128, 134, 140, 144, 150, 154, 156, 158, 181, 189, 191, 203, 221, 228, 230, 239, 245, 246, 253, 257, 277, 280, 288, 294, 370, 372, 436, 437, 522, 523, 530, 536, 552, 555, 587, 592, 644, 655], "ζ = 1/4*": [16, 19, 23, 30, 33, 35, 36, 37, 47, 47, 49, 56, 69, 77, 79, 86, 87, 100, 109, 110, 114, 118, 129, 133, 140, 141, 150, 153, 156, 161, 181, 189, 191, 200, 222, 227, 230, 235, 247, 247, 253, 256, 279, 281, 288, 292, 370, 371, 435, 436, 523, 524, 533, 537, 552, 555, 588, 591, 646, 653], "ζ = 1/2": [26, 26, 29, 29, 33, 33, 40, 40, 47, 47, 54, 54, 74, 74, 79, 79, 92, 92, 109, 109, 116, 116, 133, 133, 138, 138, 150, 150, 161, 161, 184, 184, 195, 195, 226, 226, 230, 230, 248, 248, 254, 254, 282, 282, 289, 289, 370, 370, 435, 435, 523, 523, 538, 538, 554, 554, 589, 589, 650, 650]}, "(0, 0, ζ)": {"ζ = 0": [0, 0, 0, 30, 32, 33, 35, 40, 42, 47, 55, 59, 68, 68, 79, 85, 90, 95, 106, 109, 115, 124, 133, 135, 143, 145, 150, 151, 155, 158, 181, 189, 191, 203, 221, 228, 230, 239, 246, 248, 257, 260, 274, 281, 287, 288, 371, 372, 434, 439, 517, 523, 531, 532, 552, 553, 587, 593, 652, 658], "ζ = 1/4*": [12, 15, 21, 29, 31, 33, 35, 39, 42, 47, 54, 57, 69, 70, 77, 83, 88, 96, 105, 110, 116, 122, 133, 134, 143, 146, 151, 152, 155, 157, 182, 190, 191, 203, 221, 227, 230, 239, 246, 249, 257, 260, 274, 281, 287, 289, 371, 372, 434, 439, 517, 524, 530, 532, 552, 553, 587, 593, 652, 658], "ζ = 1/2": [19, 22, 26, 27, 31, 34, 37, 41, 42, 44, 50, 56, 72, 73, 74, 79, 87, 97, 103, 110, 117, 120, 132, 133, 143, 147, 152, 153, 155, 157, 183, 190, 190, 203, 221, 227, 230, 240, 245, 249, 257, 260, 274, 281, 288, 288, 371, 372, 434, 439, 516, 524, 529, 533, 552, 553, 588, 593, 653, 658]}}, "density_of_states": {"bin_width_cm-1": 40, "percent_of_modes": [12, 12, 12, 13, 7, 7, 10, 4, 0, 3, 3, 0, 1, 9, 3, 0, 3]}, "mean_frequency_cm-1": 229, "mean_frequency_by_element_cm-1": {"Tl": 37, "Bi": 64, "P": 404, "S": 230}, "debye_temperature_of_the_mean_frequency_K": 438, "widest_gap_cm-1": 76, "branch_groups": [{"branches": 12, "range_cm-1": [0, 61], "kinetic_energy_percent": {"Tl": 48, "Bi": 36, "S": 13}}, {"branches": 18, "range_cm-1": [68, 165], "kinetic_energy_percent": {"S": 80, "P": 10}}, {"branches": 4, "range_cm-1": [181, 203], "kinetic_energy_percent": {"S": 91}}, {"branches": 8, "range_cm-1": [221, 260], "kinetic_energy_percent": {"S": 86, "P": 14}}, {"branches": 4, "range_cm-1": [273, 294], "kinetic_energy_percent": {"S": 76, "P": 23}}, {"branches": 2, "range_cm-1": [368, 373], "kinetic_energy_percent": {"S": 78, "P": 22}}, {"branches": 2, "range_cm-1": [433, 439], "kinetic_energy_percent": {"S": 77, "P": 23}}, {"branches": 4, "range_cm-1": [515, 541], "kinetic_energy_percent": {"P": 68, "S": 32}}, {"branches": 2, "range_cm-1": [551, 557], "kinetic_energy_percent": {"P": 60, "S": 39}}, {"branches": 2, "range_cm-1": [587, 605], "kinetic_energy_percent": {"P": 62, "S": 38}}, {"branches": 2, "range_cm-1": [639, 658], "kinetic_energy_percent": {"P": 63, "S": 37}}], "zero_point_energy_meV_per_atom": 42.5, "vibrational_free_energy_meV_per_atom": {"50 K": 41, "100 K": 36, "200 K": 15, "298 K": -15, "600 K": -149, "1000 K": -383}, "vibrational_entropy_J_per_K_mol_atoms": {"50 K": 6.5, "100 K": 14.0, "200 K": 25.5, "298 K": 33.7, "600 K": 49.9, "1000 K": 62.3}, "isochoric_heat_capacity_J_per_K_mol_atoms": {"50 K": 8.1, "100 K": 13.7, "200 K": 19.3, "298 K": 21.7, "600 K": 24.0, "1000 K": 24.6}, "isochoric_specific_heat_at_298_K_J_per_g_K": 0.325, "mean_on_site_force_constant_N_per_m": {"Tl": 20, "Bi": 78, "P": 369, "S": 140}, "rms_displacement_along_one_axis_at_298_K_Å": {"Tl": 0.19, "Bi": 0.145, "P": 0.116, "S": 0.137}, "rms_displacement_along_one_axis_at_0_K_Å": {"Tl": 0.05, "Bi": 0.042, "P": 0.049, "S": 0.059}, "rms_displacement_by_axis_at_298_K_Å": {"Tl": {"a": 0.188, "b": 0.195, "c": 0.187}, "Bi": {"a": 0.144, "b": 0.137, "c": 0.153}, "P": {"a": 0.114, "b": 0.119, "c": 0.115}, "S": {"a": 0.135, "b": 0.144, "c": 0.133}}}, "structure": {"cell": {"a": 6.684, "b": 7.519, "c": 9.936, "beta": 91.58}, "sites": [["Tl", "2a", 0.1944, 0, 0.0021], ["Bi", "2a", 0.2924, 0.2601, 0.4838], ["P", "2a", 0.1895, 0.7151, 0.3272], ["P", "2a", 0.3004, 0.4904, 0.2006], ["S", "2a", 0.071, 0.3017, 0.7521], ["S", "2a", 0.0903, 0.3001, 0.2304], ["S", "2a", 0.1546, 0.601, 0.5143], ["S", "2a", 0.3309, 0.5732, 0.0143], ["S", "2a", 0.411, 0.9034, 0.328], ["S", "2a", 0.4473, 0.9111, 0.692]], "relaxed_in": "r²SCAN", "starting_structure": "a measured one from the Crystallography Open Database"}, "ground_state": {"method": "r²SCAN", "program": "dft", "energy_above_hull_meV_per_atom": 0, "magnetic_order": "none"}, "notes_on_the_results": {"notes": ["For the interpolation, each force constant, apart from the dipoles' part, which is summed by Ewald's method, is shared among its pair's periodic images, with weights that fall as the seventh power of their distance, and the shares are then adjusted to meet Born and Huang's conditions of rotational invariance and zero stress. That leaves the modes at the superlattice's own wavevectors as they were calculated.", "Calculated apart, the lowest mode is 15 cm⁻¹ at q = (1/5, 0, −1/5), where the interpolation gives 14.", "The zone's boundary is listed only where a wave doubles the cell. The softest mode there has 49% of its kinetic energy on Bi, 28% on S and 14% on Tl, and moves the atoms mostly along a. Bi moves furthest.", "The dispersion's lines are in the reciprocal axes of the conventional cell, and run from Γ up to the wave that doubles the primitive cell. A point with * is interpolated, which is least sure for the lowest branches, and can make a real mode imaginary, or an imaginary one real. At ζ = 0 the longitudinal modes have their shift for that direction."]}, "run_times": {"this_property": ["r²SCAN single point, 302 runs: from 9 s (20 atoms, 64 k-points) to 4.7 min (100 atoms, 12 k-points) on 16 vCPUs, summing to 4.6 h.", "r²SCAN DFPT permittivity and Born charges with their ground state (20 atoms, 36 k-points, further k-points of its own for the field's response): 49 s on 16 vCPUs (AMD EPYC).", "phonopy, phonon spectrum and thermal properties from given force constants (20 atoms): 6 s on 4 vCPUs (AMD EPYC).", "phonopy, phonon spectrum and thermal properties from given force constants (20 atoms): 31 s on 1 vCPU (Intel Xeon).", "phonopy, phonon density of states from given force constants (20 atoms): 7 s on 1 vCPU (Intel Xeon).", "phonopy, phonon dispersion from given force constants (20 atoms): 1 s on 1 vCPU (Intel Xeon).", "Together these used 73 vCPU-hours."]}}